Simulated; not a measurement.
{"formula": "BaAg3Sb2", "space_group": "P-3m1", "property": "electric field gradients and quadrupole couplings", "method": {"name": "r²SCAN+rVV10", "program": "dft", "known_error": "In our tests on 74 crystals, 83 quadrupole couplings of various elements lay typically 10% from the measured ones, and within 25% four times in five, though small ones can be far off."}, "notes": ["The gradients are for atoms at rest. Vzz is the tensor's principal value of largest size. A coupling is the size of eQVzz/h, for the isotope's tabulated quadrupole moment Q (Stone, IAEA, INDC(NDS)-0833, 2021). A site's number counts its element's sites in the structure's order.", "Spin–orbit coupling is left out, which can move the gradients at and beside Sb. In our tests it moved some heavy elements' by next to nothing, and Bi's in Bi₂Se₃ by over half."], "caution": "Some of these results are doubtful; see the notes after them.", "values": {"sites": {"Ba": {"Vzz_1e21_V_per_m2": -0.91, "asymmetry": 0.0, "isotope": "137Ba", "quadrupole_coupling_size_MHz": 5.17, "highest_NQR_line_MHz": 2.59}, "Ag1": {"Vzz_1e21_V_per_m2": 2.43, "asymmetry": 0.0}, "Ag2": {"Vzz_1e21_V_per_m2": 1.67, "asymmetry": 0.0}, "Sb": {"Vzz_1e21_V_per_m2": -4.61, "asymmetry": 0.0, "Vzz_axis": "along c (towards a neighbouring Ag)", "isotope": "121Sb", "quadrupole_coupling_size_MHz": 60.5, "highest_NQR_line_MHz": 18.2}}}, "structure": {"cell": {"a": 4.669, "c": 8.125}, "sites": [["Ba", "1a", 0, 0, 0], ["Ag", "1b", 0, 0, 0.5], ["Ag", "2d", "1/3", "2/3", 0.3672], ["Sb", "2d", "1/3", "2/3", 0.7329]], "relaxed_in": "r²SCAN+rVV10", "starting_structure": "a calculated one from the Open Quantum Materials Database"}, "ground_state": {"method": "r²SCAN+rVV10", "program": "dft", "energy_above_hull_meV_per_atom": 89, "magnetic_order": "none"}, "notes_on_the_results": {"notes": ["By Löwdin's projections, Sb's p orbital along the axis of Vzz holds 1.35 electrons, and the two across it 1.30 each on average. These counts move charge from anions to cations, so they compare only between sites with like neighbours, and to about 0.03 electron. In our tests an imbalance of under 0.2 electron followed the gradient poorly.", "At Ba, Ag1 and Ag2, a coarser mesh of k-points may change the gradient by up to a quarter, or by 0.04 × 10²¹ V/m² where it is small.", "The remaining notes are on the crystal's structure and ground state.", "Another structure of this formula, one from Alexandria in space group C2/m, lies 61 meV per atom below the crystal."]}, "run_times": {"this_property": ["r²SCAN+rVV10 single point with electric field gradients, 2 runs (6 atoms): 14 s (3,000 k-points) and 17 s (1,536 k-points) on 16 vCPUs (Intel Xeon).", "r²SCAN+rVV10 single point (6 atoms, 648 k-points): 45 s on 4 vCPUs (Intel Xeon).", "Together these used 11 vCPU-minutes."]}}